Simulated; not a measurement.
{"series": "Cd through openings in monolayer 1H-WSe₂", "what_changes": "the opening", "about": "These values are gathered from the members' own records, and the series may have further members that aren't given here. A pair of members is compared in the methods that have both. The methods disagree on it if two put it in opposite orders, each by more than any stated margin, and it's otherwise too close to tell if one is within that margin. Signs are counted likewise. A percentage is null where the mean size is within the margin. Agreement between methods doesn't show that they're right.", "quantities": [{"quantity": "the barrier for one neutral atom to pass through, from where it lands on the upper face (0 where it falls into the opening; a low one can hide a deep trap, as it leaves out the energy to get away), in eV", "methods_and_checks": ["Plane-wave PAW DFT in our DFT code, on a neutral, free-standing sheet. r²SCAN+rVV10 (in TaS₂ and NbS₂, rev-vdW-DF2) relaxed the minima and paths, which the learned potential PET-MAD-S 1.6 proposed, and the other functionals are single points at its structures. The barriers are unchecked, as we found no measured one for a metal's passage through a known opening. Against related measurements, mostly on supported sheets or bulk crystals, r²SCAN+rVV10 missed two of our marks. Taking a top under the free atom's energy plus 0.3 eV as passable, it gave 4 of 5 reported outcomes (3 of them inferred with DFT's help), but not the only one that was blocked, Au at bilayer silica. For K on graphene it gave a binding 46% (0.46 eV) stronger, and a height just over 7% lower, than those on graphite, against marks of 25% and 7%. It met our marks on 6 bond lengths in graphene's holes (1.2% off on average; 4 are EXAFS fits of N-doped carbon powders) and on adatoms' sites and magnetism (5 of 6 right, but not Co's site). The search can miss a lower path or minimum. A second one, with other random starts and twice the effort, moved 5 of 58 random cases' barriers by over 0.1 eV: one down by 0.4 eV (53%), and four up by 8 to 14%. Another learned potential led DFT to a barrier over 0.1 eV lower in 2 of 27 (by 4 to 5%), and to such a deeper minimum in 1 of 28 (by 7% of its binding). Cells about twice as large moved 10 barriers by 0.05 eV on average (1.5% of their mean, but 45% of the smallest), and their binding energies by up to 7%, though the cases that depend most on the k-mesh weren't among them. In 4 cases VASP, on the same structures, differed by up to 0.02 eV in the barrier (at most 8%) and up to 0.13 eV in the binding energy (29% of that one)."], "members": [{"member": "O in place of one Se of the upper face", "r²SCAN+rVV10": 5.71, "HSE06+rVV10": 5.53, "rev-vdW-DF2": 6.06, "RPBE": 6.26}, {"member": "no defect", "r²SCAN+rVV10": 5.91, "HSE06+rVV10": 5.74, "rev-vdW-DF2": 6.33, "RPBE": 6.97}, {"member": "one Se vacancy in the upper face", "r²SCAN+rVV10": 5.25, "HSE06+rVV10": 5.39, "rev-vdW-DF2": 5.2, "RPBE": 5.18}, {"member": "one W vacancy", "note": "From above the atom relaxes as far as it does from below, so no barrier was found on the way in. What holds it back is the depth of its minimum. Another drop stopped further out, at a height of 4.5 Å and 2.1 eV higher in r²SCAN+rVV10, and the hop in from there wasn't climbed. From below, another drop stopped further out, at a height of -4.4 Å and 2.1 eV higher in r²SCAN+rVV10, and the hop in from there wasn't climbed. In r²SCAN+rVV10 the opening holds the atom 2.2 eV more tightly than the perfect sheet does, so getting away costs more than passing.", "r²SCAN+rVV10": 0.0}, {"member": "two Se vacancies, one in each face and as close as they can be", "r²SCAN+rVV10": 2.77, "HSE06+rVV10": 2.43, "rev-vdW-DF2": 3.19, "RPBE": 3.78}, {"member": "two neighbouring Se vacancies in the upper face", "note": "In r²SCAN+rVV10 the cell's moment is 2 μB at the upper landing and 0 at the top, so the barrier assumes that the spin changes freely on the way.", "r²SCAN+rVV10": 4.12, "HSE06+rVV10": 4.4, "rev-vdW-DF2": 4.0, "RPBE": 4.03}, {"member": "a vacancy of one W and three of its Se neighbours (cut from the upper face)", "note": "In r²SCAN+rVV10 the opening holds the atom 1.0 eV more tightly than the perfect sheet does, so getting away costs more than passing.", "r²SCAN+rVV10": 0.43, "HSE06+rVV10": 0.41, "rev-vdW-DF2": 0.47, "RPBE": 0.45}, {"member": "two neighbouring empty Se columns", "r²SCAN+rVV10": 1.15, "HSE06+rVV10": 1.45, "rev-vdW-DF2": 0.73, "RPBE": 0.46}, {"member": "a vacancy of one W and all its six Se neighbours", "note": "From above the atom relaxes as far as it does from below, so no barrier was found on the way in. What holds it back is the depth of its minimum. In r²SCAN+rVV10 the opening holds the atom 3.5 eV more tightly than the perfect sheet does, so getting away costs more than passing. ", "r²SCAN+rVV10": 0.0}], "agreement": {"margin": 0.1, "all methods": {"on_each_member's_sign": {"agree": 7, "disagree": 0}, "on_each_pair's_order": {"agree": 20, "disagree": 0, "too_close_to_tell": 1}}, "HSE06+rVV10 against r²SCAN+rVV10": {"on_each_member's_sign": {"agree": 7, "disagree": 0}, "on_each_pair's_order": {"agree": 21, "disagree": 0}, "mean_difference": 0.00143, "mean_absolute_difference_as_percent_of_the_mean_size": 5.6, "mean_absolute_difference_in_changes_between_members_as_percent_of_their_mean_size": 11.2}, "rev-vdW-DF2 against r²SCAN+rVV10": {"on_each_member's_sign": {"agree": 7, "disagree": 0}, "on_each_pair's_order": {"agree": 21, "disagree": 0}, "mean_difference": 0.0914, "mean_absolute_difference_as_percent_of_the_mean_size": 7.2, "mean_absolute_difference_in_changes_between_members_as_percent_of_their_mean_size": 14.3}, "RPBE against r²SCAN+rVV10": {"on_each_member's_sign": {"agree": 7, "disagree": 0}, "on_each_pair's_order": {"agree": 20, "disagree": 0, "too_close_to_tell": 1}, "mean_difference": 0.256, "mean_absolute_difference_as_percent_of_the_mean_size": 13.8, "mean_absolute_difference_in_changes_between_members_as_percent_of_their_mean_size": 28.8}}}, {"quantity": "the atom's binding energy in the deepest minimum that was found at the opening with the sheet's atoms in their places, from the free atom (positive where it binds), in eV", "methods_and_checks": ["Plane-wave PAW DFT in our DFT code, on a neutral, free-standing sheet. r²SCAN+rVV10 (in TaS₂ and NbS₂, rev-vdW-DF2) relaxed the minima and paths, which the learned potential PET-MAD-S 1.6 proposed, and the other functionals are single points at its structures. The barriers are unchecked, as we found no measured one for a metal's passage through a known opening. Against related measurements, mostly on supported sheets or bulk crystals, r²SCAN+rVV10 missed two of our marks. Taking a top under the free atom's energy plus 0.3 eV as passable, it gave 4 of 5 reported outcomes (3 of them inferred with DFT's help), but not the only one that was blocked, Au at bilayer silica. For K on graphene it gave a binding 46% (0.46 eV) stronger, and a height just over 7% lower, than those on graphite, against marks of 25% and 7%. It met our marks on 6 bond lengths in graphene's holes (1.2% off on average; 4 are EXAFS fits of N-doped carbon powders) and on adatoms' sites and magnetism (5 of 6 right, but not Co's site). The search can miss a lower path or minimum. A second one, with other random starts and twice the effort, moved 5 of 58 random cases' barriers by over 0.1 eV: one down by 0.4 eV (53%), and four up by 8 to 14%. Another learned potential led DFT to a barrier over 0.1 eV lower in 2 of 27 (by 4 to 5%), and to such a deeper minimum in 1 of 28 (by 7% of its binding). Cells about twice as large moved 10 barriers by 0.05 eV on average (1.5% of their mean, but 45% of the smallest), and their binding energies by up to 7%, though the cases that depend most on the k-mesh weren't among them. In 4 cases VASP, on the same structures, differed by up to 0.02 eV in the barrier (at most 8%) and up to 0.13 eV in the binding energy (29% of that one)."], "members": [{"member": "O in place of one Se of the upper face", "r²SCAN+rVV10": 0.45, "HSE06+rVV10": 0.43, "rev-vdW-DF2": 0.3, "RPBE": -0.23}, {"member": "no defect", "r²SCAN+rVV10": 0.22, "HSE06+rVV10": 0.24, "rev-vdW-DF2": 0.16, "RPBE": -0.15}, {"member": "one Se vacancy in the upper face", "r²SCAN+rVV10": 0.41, "HSE06+rVV10": 0.67, "rev-vdW-DF2": -0.17, "RPBE": -0.86}, {"member": "one W vacancy", "r²SCAN+rVV10": 2.39, "HSE06+rVV10": 2.8, "rev-vdW-DF2": 1.45, "RPBE": 0.72}, {"member": "two Se vacancies, one in each face and as close as they can be", "r²SCAN+rVV10": 0.36, "HSE06+rVV10": 0.38, "rev-vdW-DF2": 0.25, "RPBE": -0.18}, {"member": "two neighbouring Se vacancies in the upper face", "r²SCAN+rVV10": 0.51, "HSE06+rVV10": 0.75, "rev-vdW-DF2": -0.03, "RPBE": -0.72}, {"member": "a vacancy of one W and three of its Se neighbours (cut from the upper face)", "r²SCAN+rVV10": 1.23, "HSE06+rVV10": 1.35, "rev-vdW-DF2": 0.82, "RPBE": 0.2}, {"member": "two neighbouring empty Se columns", "r²SCAN+rVV10": 0.98, "HSE06+rVV10": 1.18, "rev-vdW-DF2": 0.34, "RPBE": -0.37}, {"member": "a vacancy of one W and all its six Se neighbours", "r²SCAN+rVV10": 3.72, "HSE06+rVV10": 3.82, "rev-vdW-DF2": 3.08, "RPBE": 2.57}], "agreement": {"margin": 0.1, "all methods": {"on_each_member's_sign": {"agree": 3, "disagree": 6}, "on_each_pair's_order": {"agree": 23, "disagree": 9, "too_close_to_tell": 4}}, "HSE06+rVV10 against r²SCAN+rVV10": {"on_each_member's_sign": {"agree": 9, "disagree": 0}, "on_each_pair's_order": {"agree": 31, "disagree": 0, "too_close_to_tell": 5}, "mean_difference": 0.15, "mean_absolute_difference_as_percent_of_the_mean_size": 13.5, "mean_absolute_difference_in_changes_between_members_as_percent_of_their_mean_size": 13.4}, "rev-vdW-DF2 against r²SCAN+rVV10": {"on_each_member's_sign": {"agree": 7, "disagree": 1, "too_close_to_tell": 1}, "on_each_pair's_order": {"agree": 25, "disagree": 3, "too_close_to_tell": 8}, "mean_difference": -0.452, "mean_absolute_difference_as_percent_of_the_mean_size": 39.6, "mean_absolute_difference_in_changes_between_members_as_percent_of_their_mean_size": 28.1}, "RPBE against r²SCAN+rVV10": {"on_each_member's_sign": {"agree": 3, "disagree": 6}, "on_each_pair's_order": {"agree": 23, "disagree": 6, "too_close_to_tell": 7}, "mean_difference": -1.03, "mean_absolute_difference_as_percent_of_the_mean_size": 90.5, "mean_absolute_difference_in_changes_between_members_as_percent_of_their_mean_size": 40.5}}}]}